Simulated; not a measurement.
{"formula": "Y4IrCu3", "space_group": "Pmm2", "property": "electric field gradients and quadrupole couplings", "method": {"name": "r²SCAN", "program": "dft", "known_error": "These runs use's own PAW data, which differ from the ground state's."}, "notes": ["The gradients are for atoms at rest. Vzz is the tensor's principal value of largest size. A coupling is the size of eQVzz/h, for the isotope's tabulated quadrupole moment Q (Stone, IAEA, INDC(NDS)-0833, 2021). A site's number counts its element's sites in the structure's order.", "Spin–orbit coupling is left out, which can move the gradients at and beside Ir. In our tests it moved some heavy elements' by next to nothing, and Bi's in Bi₂Se₃ by over half."], "values": {"sites": {"Y1": {"Vzz_1e21_V_per_m2": 1.45, "asymmetry": 0.17}, "Y2": {"Vzz_1e21_V_per_m2": 2.55, "asymmetry": 0.43}, "Y3": {"Vzz_1e21_V_per_m2": 1.5, "asymmetry": 0.5}, "Y4": {"Vzz_1e21_V_per_m2": 5.83, "asymmetry": 0.32}, "Ir": {"Vzz_1e21_V_per_m2": -16.5, "asymmetry": 0.29, "Vzz_axis": "along b", "isotope": "191Ir", "quadrupole_coupling_size_MHz": 326, "highest_NQR_line_MHz": 165}, "Cu1": {"Vzz_1e21_V_per_m2": -4.2, "asymmetry": 0.54, "isotope": "63Cu", "quadrupole_coupling_size_MHz": 22.3, "highest_NQR_line_MHz": 11.7}, "Cu2": {"Vzz_1e21_V_per_m2": -4.65, "asymmetry": 0.49, "isotope": "63Cu", "quadrupole_coupling_size_MHz": 24.7, "highest_NQR_line_MHz": 12.9}, "Cu3": {"Vzz_1e21_V_per_m2": -4.94, "asymmetry": 0.49, "isotope": "63Cu", "quadrupole_coupling_size_MHz": 26.3, "highest_NQR_line_MHz": 13.7}}}, "structure": {"cell": {"a": 3.812, "b": 4.383, "c": 10.308}, "sites": [["Y", "1a", 0, 0, 0], ["Y", "1b", 0, 0.5, 0.2848], ["Y", "1c", 0.5, 0, 0.5117], ["Y", "1d", 0.5, 0.5, 0.7838], ["Ir", "1a", 0, 0, 0.7223], ["Cu", "1b", 0, 0.5, 0.571], ["Cu", "1c", 0.5, 0, 0.2135], ["Cu", "1d", 0.5, 0.5, 0.0778]], "relaxed_in": "r²SCAN", "starting_structure": "a calculated one from the Alexandria database"}, "ground_state": {"method": "r²SCAN", "program": "dft", "energy_above_hull_meV_per_atom": 9, "magnetic_order": "none"}, "notes_on_the_results": {"notes": ["By Löwdin's projections in the DFT code, Ir's d orbitals hold 8.24 electrons, and dxy + dx²−y² − (dxz + dyz)/2 − dz² is +0.01, with z along the axis of Vzz. These counts move charge from anions to cations, so they compare only between sites with like neighbours, and to about 0.03 electron. A positive imbalance makes Vzz more positive, but uneven p orbitals, which aren't counted, often outweigh it.", "The gradient at Ir is less sure than the known error says.", "At Y1, Y2, Y3, Y4, Cu1, Cu2 and Cu3, a coarser mesh of k-points may change the gradient by up to a quarter, or by 0.04 × 10²¹ V/m² where it is small."]}, "run_times": {"this_property": ["r²SCAN single point with electric field gradients (8 atoms, 2,340 k-points): 2.0 min on 4 vCPUs (Intel Xeon).", "r²SCAN single point with electric field gradients on a coarser k-mesh as a check (8 atoms, 1,120 k-points): 2.1 min on 4 vCPUs (Intel Xeon).", "r²SCAN single point (8 atoms, 528 k-points): 78 s on 4 vCPUs (AMD EPYC).", "Together these used 21 vCPU-minutes."]}}